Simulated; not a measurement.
{"series": "Loss of Me from MCp2Me2 as a radical, in the gas", "what_changes": "the central atom, M", "about": "These values are gathered from the members' own records, and the series may have further members that aren't given here. A pair of members is compared in the methods that have both. The methods disagree on it if two put it in opposite orders, each by more than any stated margin, and it's otherwise too close to tell if one is within that margin. Signs are counted likewise. A percentage is null where the mean size is within the margin. Agreement between methods doesn't show that they're right.", "quantities": [{"quantity": "the reaction's enthalpy at 298 K, in kJ/mol", "methods_and_checks": ["Single points, in Gaussian bases, on PBE0-D3(BJ) structures, with shared vibrational and spin–orbit terms. CCSD(T) is in a triple-zeta basis, with MP2's correction to quadruple zeta. A member may never have been made. The check that follows covers only the members that are marked as within it. On 30 measured transition metals' bond enthalpies (nearly all to F, Cl or methyl, and none of them to Zr or Hf), ωB97M-V is off by a mean of 18 kJ/mol (4.8%), and passes the marks that were set beforehand."], "members": [{"member": "TiCp2Me2", "note": "It's within the check.", "ωB97M-V": 165.9, "PBE0-D3(BJ)": 165.6, "r²SCAN-D4": 171.1, "ωB97M(2)": 189.9, "CCSD(T)": 190.2}, {"member": "ZrCp2Me2", "ωB97M-V": 261.9, "PBE0-D3(BJ)": 251.1, "r²SCAN-D4": 241.7, "ωB97M(2)": 264.2, "CCSD(T)": 260.7}, {"member": "HfCp2Me2", "ωB97M-V": 288.9, "PBE0-D3(BJ)": 274.3, "r²SCAN-D4": 263.0, "ωB97M(2)": 290.6, "CCSD(T)": 284.4}], "agreement": {"margin": 4.0, "all methods": {"on_each_member's_sign": {"agree": 3, "disagree": 0}, "on_each_pair's_order": {"agree": 3, "disagree": 0}}, "PBE0-D3(BJ) against ωB97M-V": {"on_each_member's_sign": {"agree": 3, "disagree": 0}, "on_each_pair's_order": {"agree": 3, "disagree": 0}, "mean_difference": -8.57, "mean_absolute_difference_as_percent_of_the_mean_size": 3.6, "mean_absolute_difference_in_changes_between_members_as_percent_of_their_mean_size": 11.6}, "r²SCAN-D4 against ωB97M-V": {"on_each_member's_sign": {"agree": 3, "disagree": 0}, "on_each_pair's_order": {"agree": 3, "disagree": 0}, "mean_difference": -13.6, "mean_absolute_difference_as_percent_of_the_mean_size": 7.2, "mean_absolute_difference_in_changes_between_members_as_percent_of_their_mean_size": 25.3}, "ωB97M(2) against ωB97M-V": {"on_each_member's_sign": {"agree": 3, "disagree": 0}, "on_each_pair's_order": {"agree": 3, "disagree": 0}, "mean_difference": 9.33, "mean_absolute_difference_as_percent_of_the_mean_size": 3.9, "mean_absolute_difference_in_changes_between_members_as_percent_of_their_mean_size": 18.1}, "CCSD(T) against ωB97M-V": {"on_each_member's_sign": {"agree": 3, "disagree": 0}, "on_each_pair's_order": {"agree": 3, "disagree": 0}, "mean_difference": 6.2, "mean_absolute_difference_as_percent_of_the_mean_size": 4.2, "mean_absolute_difference_in_changes_between_members_as_percent_of_their_mean_size": 23.4}}}, {"quantity": "the length of the bond that breaks, in Å", "methods_and_checks": ["Relaxed in PBE0-D3(BJ), in the DFT code. On 33 measured gas-phase bond lengths, PBE0-D3(BJ) is off by a mean of 0.009 Å (0.5%), and passes the marks that were set beforehand."], "members": [{"member": "TiCp2Me2", "PBE0-D3(BJ)": 2.148}, {"member": "ZrCp2Me2", "PBE0-D3(BJ)": 2.269}, {"member": "HfCp2Me2", "PBE0-D3(BJ)": 2.247}]}]}